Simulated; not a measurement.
{"formula": "TlPt(SO4)2", "space_group": "C2/m", "property": "refractive index and optical absorption", "method": {"name": "r²SCAN by independent particles, moved to HSE06's gap, without excitons, local fields, phonons or spin–orbit coupling", "program": "dft", "known_error": "We have no test on magnets, and in our tests on 54 other crystals with direct gaps over 1.2 eV, it missed the refractive index measured below the gap by 3% on average."}, "notes": ["In a magnet one shift for all transitions is crude, and those within an ion's own shell, which colour many such crystals, are missing. With Tl, spin–orbit coupling could lower the edge by anything from almost nothing to about 1.2 eV, and no value from this spectrum is corrected for that. If p, d or f levels of Tl and Pt form a band edge, spin–orbit coupling mixes them, which can brighten a weak or forbidden transition, though not one that parity forbids, and can shrink the spread between polarisations.", "Spin–orbit coupling, which is left out, may change the gap and this spectrum.", "The onsets share the error of HSE06's gap. In our one test on a magnet of a 4d or 5d metal HSE06's gap was about 2 eV wider than the measured one, and in 44 magnetic insulators of 3d metals it missed by 0.7 eV on average.", "The remaining notes are on the crystal's structure and ground state.", "The magnetic orders were compared without spin–orbit coupling, which is strong on Pt, and can change which is lowest.", "r²SCAN can choose the wrong magnetic order, or give one to a crystal that really has none."], "caution": "The crystal's structure or ground state is in some doubt; see the notes after the results.", "values": {"refractive_index_at_long_wavelengths": 1.85, "electronic_permittivity": 3.42, "refractive_index_at_589_nm": 1.91, "refractive_index_at_589_nm_by_polarisation": {"at 31° from a": 1.88, "along b": 1.92, "at 28° from c": 1.93}, "birefringence_at_long_wavelengths": 0.062, "birefringence_at_589_nm": 0.049, "abbe_number": 14, "onset_of_direct_absorption_at_1_per_μm_eV": 2.92, "onset_above_band_gap_eV": 0.15, "onset_of_direct_absorption_at_10_per_μm_eV": 2.96, "direct_absorption_at_589_nm_per_μm": 0, "efficiency_of_an_ideal_solar_cell_0.5_μm_thick_by_direct_absorption_percent": 4.4}, "structure": {"cell": {"a": 8.505, "b": 5.124, "c": 8.303, "beta": 92.19}, "sites": [["Tl", "2a", 0, 0, 0], ["Pt", "2c", 0, 0, 0.5], ["S", "4i", 0.3816, 0, 0.6908], ["O", "4i", 0.2709, 0, 0.5536], ["O", "4i", 0.3189, 0, 0.8506], ["O", "8j", 0.0105, 0.2627, 0.3181]], "relaxed_in": "r²SCAN", "starting_structure": "a calculated one from the Alexandria database"}, "ground_state": {"method": "r²SCAN", "program": "dft", "energy_above_hull_meV_per_atom": 15, "magnetic_order": "antiferromagnetic"}, "notes_on_the_results": {"notes": ["Every transition is moved up by 1.33 eV, which makes the least direct gap 2.90 eV, as in HSE06. The band gap in HSE06 is 2.77 eV, and without phonons nothing is absorbed between the two.", "The transition across r²SCAN's least direct gap is forbidden or nearly so: its Kane energy 2|p|²/m is under 0.01 eV. No transition at that point up to 3.0 eV higher has a mean Kane energy of 1 eV. But absorption is strong just above that gap, so the transition across the least direct gap doesn't describe the edge.", "Some polarisation reaches 1 per μm at 2.91 eV, and at 3.68 eV all of them do, a spread of 0.77 eV. The first polarisation lies along b and the last at 28° from c, 90° apart. In between, the strongest absorption falls back to 0.64 per μm, at 3.10 eV.", "Up to 10 eV, the mean ε₂, smoothed by 0.1 eV, has 5 peaks, of which the lowest in energy and the most prominent are 0.92 at 3.0 eV, 1.9 at 4.7 eV, 2.5 at 8.2 eV and 3.0 at 9.5 eV.", "Sunlight (AM1.5G) offers 3.3 mA/cm² above the band gap of 2.77 eV, of which a film 500 nm thick on a mirror, with no reflection at its front, absorbs 1.9 by direct transitions. With only the radiative loss of a perfect absorber with that gap, a film's efficiency would be 4.4%.", "The remaining notes are on the crystal's structure and ground state.", "Without a U, the gap in r²SCAN of a compound with moments on an open d shell can be several times too narrow."]}, "run_times": {"this_property": ["HSE06 single point with band energies (24 atoms, 30 k-points, bands at 5 k-points, spin-polarised): 1.7 min on 16 vCPUs (Intel Xeon).", "r²SCAN single point with independent-particle optics (24 atoms, 120 k-points, 60-point k-mesh for the optics, 177 bands, k·p interpolation between the k-points, spin-polarised): 66 s on 16 vCPUs (Intel Xeon).", "r²SCAN single point with independent-particle optics (24 atoms, 120 k-points, 1 k-point for the optics, 45 empty bands, spin-polarised): 54 s on 16 vCPUs (Intel Xeon).", "Together these used 59 vCPU-minutes."]}}